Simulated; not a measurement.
{"series": "Si–Si + H₂ → Si–H + H–Si, at the vacancy that O203 leaves in a stack of SiO₂ on Si(001) (model 3), and in stacks of the same bonding, by the channel's share of Ge", "what_changes": "the channel's share of Ge", "about": "These values are gathered from the members' own records, and the series may have further members that aren't given here. A pair of members is compared in the methods that have both. The methods disagree on it if two put it in opposite orders, each by more than any stated margin, and it's otherwise too close to tell if one is within that margin. Signs are counted likewise. A percentage is null where the mean size is within the margin. Agreement between methods doesn't show that they're right.", "quantities": [{"quantity": "the barrier from the start, in eV", "methods_and_checks": [{"for": ["25%: a vacancy of O, with Si₀.₇₅Ge₀.₂₅"], "about": "Plane-wave PAW DFT, with waves that fade out about a cutoff of 510 eV and end at 561, the one k-point (¼, ¼, ¼) and 0.01 eV of Gaussian smearing. A learned potential proposed each route, and r²SCAN and HSE06 each relaxed its ends and its elastic band, unless a member's note says otherwise. The other hybrids are single points on HSE06's path, and the other functionals on r²SCAN's. Each member has its own lowest route, so the partner atoms can differ, as well as what the series changes. A route has a start and an end. Each is this route's own local minimum, with the reactants or the products side by side, and their lowest form can lie well under it. A site alone was relaxed once from the clean stack's structure, with no search for lower forms. Against 10 measured activation energies of H₂'s reaction with dangling bonds and of the H's loss, with zero-point terms, HSE06 was 0.35 eV off on average (16% of their size). That missed our marks, but beat predicting no change between like cases. The others' mean misses were: HISS 0.36 eV (17%), r²SCAN 0.39 eV (18%). At the Si and Ge of a channel, its barriers counted from H₂ in the gas were on average 0.33 eV too low (21%), and its energies to free an H atom 0.48 eV too high (18%). Some of the measured barriers count from H₂ dissolved in the oxide, which could move that first error by 0.1 eV (6%) either way. Those are all in Si, SiGe, SiC or SiO₂, and no other material's, passivant's or step's energy was checked. On SiO₂ on strained Si₀.₇₅Ge₀.₂₅(001): The disorder of so small a cell leaves a built-in field of about 0.5 V/nm in the film, in HSE06, which shifts its levels with depth. The alloy's order has two planes of pure Si and two of half Ge in turn, which a trend with depth will follow. The three planes beside interface 2 have no Ge."}, {"for": ["50%: a vacancy of O, with Si₀.₅Ge₀.₅"], "about": "Plane-wave PAW DFT, with waves that fade out about a cutoff of 510 eV and end at 561, the one k-point (¼, ¼, ¼) and 0.01 eV of Gaussian smearing. A learned potential proposed each route, and r²SCAN and HSE06 each relaxed its ends and its elastic band, unless a member's note says otherwise. The other hybrids are single points on HSE06's path, and the other functionals on r²SCAN's. Each member has its own lowest route, so the partner atoms can differ, as well as what the series changes. A route has a start and an end. Each is this route's own local minimum, with the reactants or the products side by side, and their lowest form can lie well under it. A site alone was relaxed once from the clean stack's structure, with no search for lower forms. Against 10 measured activation energies of H₂'s reaction with dangling bonds and of the H's loss, with zero-point terms, HSE06 was 0.35 eV off on average (16% of their size). That missed our marks, but beat predicting no change between like cases. The others' mean misses were: HISS 0.36 eV (17%), r²SCAN 0.39 eV (18%). At the Si and Ge of a channel, its barriers counted from H₂ in the gas were on average 0.33 eV too low (21%), and its energies to free an H atom 0.48 eV too high (18%). Some of the measured barriers count from H₂ dissolved in the oxide, which could move that first error by 0.1 eV (6%) either way. Those are all in Si, SiGe, SiC or SiO₂, and no other material's, passivant's or step's energy was checked. On SiO₂ on strained Si₀.₅Ge₀.₅(001): The disorder of so small a cell leaves a built-in field of about 0.5 V/nm in the film, in HSE06, which shifts its levels with depth."}], "members": [{"member": "25%: a vacancy of O, with Si₀.₇₅Ge₀.₂₅", "HSE06": 2.14, "HISS": 2.3, "r²SCAN": 2.16, "r²SCAN+rVV10": 2.17, "RPBE": 2.18}, {"member": "50%: a vacancy of O, with Si₀.₅Ge₀.₅", "note": "In HSE06 and r²SCAN the program warned that an end may lie above its minimum, which would make the barrier from it too low. In HSE06 the path dips at least 0.13 eV under its start on that side of the top, so the barrier from that dip is higher.", "HSE06": 2.13, "HISS": 2.29, "r²SCAN": 2.15, "r²SCAN+rVV10": 2.16, "RPBE": 2.17}], "agreement": {"margin": 0.05, "all methods": {"on_each_member's_sign": {"agree": 2, "disagree": 0}, "on_each_pair's_order": {"agree": 0, "disagree": 0, "too_close_to_tell": 1}}, "HISS against HSE06": {"on_each_member's_sign": {"agree": 2, "disagree": 0}, "on_each_pair's_order": {"agree": 0, "disagree": 0, "too_close_to_tell": 1}, "mean_difference": 0.16, "mean_absolute_difference_as_percent_of_the_mean_size": 7.5, "mean_absolute_difference_in_changes_between_members_as_percent_of_their_mean_size": null}, "r²SCAN against HSE06": {"on_each_member's_sign": {"agree": 2, "disagree": 0}, "on_each_pair's_order": {"agree": 0, "disagree": 0, "too_close_to_tell": 1}, "mean_difference": 0.02, "mean_absolute_difference_as_percent_of_the_mean_size": 0.9, "mean_absolute_difference_in_changes_between_members_as_percent_of_their_mean_size": null}, "r²SCAN+rVV10 against HSE06": {"on_each_member's_sign": {"agree": 2, "disagree": 0}, "on_each_pair's_order": {"agree": 0, "disagree": 0, "too_close_to_tell": 1}, "mean_difference": 0.03, "mean_absolute_difference_as_percent_of_the_mean_size": 1.4, "mean_absolute_difference_in_changes_between_members_as_percent_of_their_mean_size": null}, "RPBE against HSE06": {"on_each_member's_sign": {"agree": 2, "disagree": 0}, "on_each_pair's_order": {"agree": 0, "disagree": 0, "too_close_to_tell": 1}, "mean_difference": 0.04, "mean_absolute_difference_as_percent_of_the_mean_size": 1.9, "mean_absolute_difference_in_changes_between_members_as_percent_of_their_mean_size": null}}}, {"quantity": "the reverse barrier, in eV", "methods_and_checks": [{"for": ["25%: a vacancy of O, with Si₀.₇₅Ge₀.₂₅"], "about": "Plane-wave PAW DFT, with waves that fade out about a cutoff of 510 eV and end at 561, the one k-point (¼, ¼, ¼) and 0.01 eV of Gaussian smearing. A learned potential proposed each route, and r²SCAN and HSE06 each relaxed its ends and its elastic band, unless a member's note says otherwise. The other hybrids are single points on HSE06's path, and the other functionals on r²SCAN's. Each member has its own lowest route, so the partner atoms can differ, as well as what the series changes. A route has a start and an end. Each is this route's own local minimum, with the reactants or the products side by side, and their lowest form can lie well under it. A site alone was relaxed once from the clean stack's structure, with no search for lower forms. Against 10 measured activation energies of H₂'s reaction with dangling bonds and of the H's loss, with zero-point terms, HSE06 was 0.35 eV off on average (16% of their size). That missed our marks, but beat predicting no change between like cases. The others' mean misses were: HISS 0.36 eV (17%), r²SCAN 0.39 eV (18%). At the Si and Ge of a channel, its barriers counted from H₂ in the gas were on average 0.33 eV too low (21%), and its energies to free an H atom 0.48 eV too high (18%). Some of the measured barriers count from H₂ dissolved in the oxide, which could move that first error by 0.1 eV (6%) either way. Those are all in Si, SiGe, SiC or SiO₂, and no other material's, passivant's or step's energy was checked. On SiO₂ on strained Si₀.₇₅Ge₀.₂₅(001): The disorder of so small a cell leaves a built-in field of about 0.5 V/nm in the film, in HSE06, which shifts its levels with depth. The alloy's order has two planes of pure Si and two of half Ge in turn, which a trend with depth will follow. The three planes beside interface 2 have no Ge."}, {"for": ["50%: a vacancy of O, with Si₀.₅Ge₀.₅"], "about": "Plane-wave PAW DFT, with waves that fade out about a cutoff of 510 eV and end at 561, the one k-point (¼, ¼, ¼) and 0.01 eV of Gaussian smearing. A learned potential proposed each route, and r²SCAN and HSE06 each relaxed its ends and its elastic band, unless a member's note says otherwise. The other hybrids are single points on HSE06's path, and the other functionals on r²SCAN's. Each member has its own lowest route, so the partner atoms can differ, as well as what the series changes. A route has a start and an end. Each is this route's own local minimum, with the reactants or the products side by side, and their lowest form can lie well under it. A site alone was relaxed once from the clean stack's structure, with no search for lower forms. Against 10 measured activation energies of H₂'s reaction with dangling bonds and of the H's loss, with zero-point terms, HSE06 was 0.35 eV off on average (16% of their size). That missed our marks, but beat predicting no change between like cases. The others' mean misses were: HISS 0.36 eV (17%), r²SCAN 0.39 eV (18%). At the Si and Ge of a channel, its barriers counted from H₂ in the gas were on average 0.33 eV too low (21%), and its energies to free an H atom 0.48 eV too high (18%). Some of the measured barriers count from H₂ dissolved in the oxide, which could move that first error by 0.1 eV (6%) either way. Those are all in Si, SiGe, SiC or SiO₂, and no other material's, passivant's or step's energy was checked. On SiO₂ on strained Si₀.₅Ge₀.₅(001): The disorder of so small a cell leaves a built-in field of about 0.5 V/nm in the film, in HSE06, which shifts its levels with depth."}], "members": [{"member": "25%: a vacancy of O, with Si₀.₇₅Ge₀.₂₅", "HSE06": 2.77, "HISS": 3.06, "r²SCAN": 2.69, "r²SCAN+rVV10": 2.67, "RPBE": 2.44}, {"member": "50%: a vacancy of O, with Si₀.₅Ge₀.₅", "note": "In HSE06 and r²SCAN the program warned that an end may lie above its minimum, which would make the barrier from it too low. In HSE06 the path dips at least 0.13 eV under its start on that side of the top, so the barrier from that dip is higher.", "HSE06": 2.75, "HISS": 3.06, "r²SCAN": 2.68, "r²SCAN+rVV10": 2.65, "RPBE": 2.4}], "agreement": {"margin": 0.05, "all methods": {"on_each_member's_sign": {"agree": 2, "disagree": 0}, "on_each_pair's_order": {"agree": 0, "disagree": 0, "too_close_to_tell": 1}}, "HISS against HSE06": {"on_each_member's_sign": {"agree": 2, "disagree": 0}, "on_each_pair's_order": {"agree": 0, "disagree": 0, "too_close_to_tell": 1}, "mean_difference": 0.3, "mean_absolute_difference_as_percent_of_the_mean_size": 10.9, "mean_absolute_difference_in_changes_between_members_as_percent_of_their_mean_size": null}, "r²SCAN against HSE06": {"on_each_member's_sign": {"agree": 2, "disagree": 0}, "on_each_pair's_order": {"agree": 0, "disagree": 0, "too_close_to_tell": 1}, "mean_difference": -0.075, "mean_absolute_difference_as_percent_of_the_mean_size": 2.7, "mean_absolute_difference_in_changes_between_members_as_percent_of_their_mean_size": null}, "r²SCAN+rVV10 against HSE06": {"on_each_member's_sign": {"agree": 2, "disagree": 0}, "on_each_pair's_order": {"agree": 0, "disagree": 0, "too_close_to_tell": 1}, "mean_difference": -0.1, "mean_absolute_difference_as_percent_of_the_mean_size": 3.6, "mean_absolute_difference_in_changes_between_members_as_percent_of_their_mean_size": null}, "RPBE against HSE06": {"on_each_member's_sign": {"agree": 2, "disagree": 0}, "on_each_pair's_order": {"agree": 0, "disagree": 0, "too_close_to_tell": 1}, "mean_difference": -0.34, "mean_absolute_difference_as_percent_of_the_mean_size": 12.3, "mean_absolute_difference_in_changes_between_members_as_percent_of_their_mean_size": null}}}, {"quantity": "the reaction energy, in eV", "methods_and_checks": [{"for": ["25%: a vacancy of O, with Si₀.₇₅Ge₀.₂₅"], "about": "Plane-wave PAW DFT, with waves that fade out about a cutoff of 510 eV and end at 561, the one k-point (¼, ¼, ¼) and 0.01 eV of Gaussian smearing. A learned potential proposed each route, and r²SCAN and HSE06 each relaxed its ends and its elastic band, unless a member's note says otherwise. The other hybrids are single points on HSE06's path, and the other functionals on r²SCAN's. Each member has its own lowest route, so the partner atoms can differ, as well as what the series changes. A route has a start and an end. Each is this route's own local minimum, with the reactants or the products side by side, and their lowest form can lie well under it. A site alone was relaxed once from the clean stack's structure, with no search for lower forms. Against 10 measured activation energies of H₂'s reaction with dangling bonds and of the H's loss, with zero-point terms, HSE06 was 0.35 eV off on average (16% of their size). That missed our marks, but beat predicting no change between like cases. The others' mean misses were: HISS 0.36 eV (17%), r²SCAN 0.39 eV (18%). At the Si and Ge of a channel, its barriers counted from H₂ in the gas were on average 0.33 eV too low (21%), and its energies to free an H atom 0.48 eV too high (18%). Some of the measured barriers count from H₂ dissolved in the oxide, which could move that first error by 0.1 eV (6%) either way. Those are all in Si, SiGe, SiC or SiO₂, and no other material's, passivant's or step's energy was checked. On SiO₂ on strained Si₀.₇₅Ge₀.₂₅(001): The disorder of so small a cell leaves a built-in field of about 0.5 V/nm in the film, in HSE06, which shifts its levels with depth. The alloy's order has two planes of pure Si and two of half Ge in turn, which a trend with depth will follow. The three planes beside interface 2 have no Ge."}, {"for": ["50%: a vacancy of O, with Si₀.₅Ge₀.₅"], "about": "Plane-wave PAW DFT, with waves that fade out about a cutoff of 510 eV and end at 561, the one k-point (¼, ¼, ¼) and 0.01 eV of Gaussian smearing. A learned potential proposed each route, and r²SCAN and HSE06 each relaxed its ends and its elastic band, unless a member's note says otherwise. The other hybrids are single points on HSE06's path, and the other functionals on r²SCAN's. Each member has its own lowest route, so the partner atoms can differ, as well as what the series changes. A route has a start and an end. Each is this route's own local minimum, with the reactants or the products side by side, and their lowest form can lie well under it. A site alone was relaxed once from the clean stack's structure, with no search for lower forms. Against 10 measured activation energies of H₂'s reaction with dangling bonds and of the H's loss, with zero-point terms, HSE06 was 0.35 eV off on average (16% of their size). That missed our marks, but beat predicting no change between like cases. The others' mean misses were: HISS 0.36 eV (17%), r²SCAN 0.39 eV (18%). At the Si and Ge of a channel, its barriers counted from H₂ in the gas were on average 0.33 eV too low (21%), and its energies to free an H atom 0.48 eV too high (18%). Some of the measured barriers count from H₂ dissolved in the oxide, which could move that first error by 0.1 eV (6%) either way. Those are all in Si, SiGe, SiC or SiO₂, and no other material's, passivant's or step's energy was checked. On SiO₂ on strained Si₀.₅Ge₀.₅(001): The disorder of so small a cell leaves a built-in field of about 0.5 V/nm in the film, in HSE06, which shifts its levels with depth."}], "members": [{"member": "25%: a vacancy of O, with Si₀.₇₅Ge₀.₂₅", "HSE06": -0.63, "HISS": -0.76, "r²SCAN": -0.53, "r²SCAN+rVV10": -0.49, "RPBE": -0.26}, {"member": "50%: a vacancy of O, with Si₀.₅Ge₀.₅", "note": "In HSE06 and r²SCAN the program warned that an end may lie above its minimum, which would make the barrier from it too low. In HSE06 the path dips at least 0.13 eV under its start on that side of the top, so the barrier from that dip is higher.", "HSE06": -0.62, "HISS": -0.77, "r²SCAN": -0.53, "r²SCAN+rVV10": -0.5, "RPBE": -0.24}], "agreement": {"margin": 0.05, "all methods": {"on_each_member's_sign": {"agree": 2, "disagree": 0}, "on_each_pair's_order": {"agree": 0, "disagree": 0, "too_close_to_tell": 1}}, "HISS against HSE06": {"on_each_member's_sign": {"agree": 2, "disagree": 0}, "on_each_pair's_order": {"agree": 0, "disagree": 0, "too_close_to_tell": 1}, "mean_difference": -0.14, "mean_absolute_difference_as_percent_of_the_mean_size": 22.4, "mean_absolute_difference_in_changes_between_members_as_percent_of_their_mean_size": null}, "r²SCAN against HSE06": {"on_each_member's_sign": {"agree": 2, "disagree": 0}, "on_each_pair's_order": {"agree": 0, "disagree": 0, "too_close_to_tell": 1}, "mean_difference": 0.095, "mean_absolute_difference_as_percent_of_the_mean_size": 15.2, "mean_absolute_difference_in_changes_between_members_as_percent_of_their_mean_size": null}, "r²SCAN+rVV10 against HSE06": {"on_each_member's_sign": {"agree": 2, "disagree": 0}, "on_each_pair's_order": {"agree": 0, "disagree": 0, "too_close_to_tell": 1}, "mean_difference": 0.13, "mean_absolute_difference_as_percent_of_the_mean_size": 20.8, "mean_absolute_difference_in_changes_between_members_as_percent_of_their_mean_size": null}, "RPBE against HSE06": {"on_each_member's_sign": {"agree": 2, "disagree": 0}, "on_each_pair's_order": {"agree": 0, "disagree": 0, "too_close_to_tell": 1}, "mean_difference": 0.375, "mean_absolute_difference_as_percent_of_the_mean_size": 60.0, "mean_absolute_difference_in_changes_between_members_as_percent_of_their_mean_size": null}}}]}